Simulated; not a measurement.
{"title": "Selective deposition: binding and first reactions of Ru(dmbd)(CO)₃ [tricarbonyl(2,3-dimethylbutadiene)ruthenium] on TiN(111), with a full layer of F in the places of the next N", "notation": "A star marks what is bound to the surface. dmbd is 2,3-dimethylbutadiene and CO is carbonyl.", "series": [{"series": "Selective deposition: Ru(dmbd)(CO)₃ [tricarbonyl(2,3-dimethylbutadiene)ruthenium] on each surface", "what_changes": "the surface"}, {"series": "Selective deposition: each precursor on TiN(111), with a full layer of F in the places of the next N", "what_changes": "the precursor"}], "method": {"slab": "The slab was cut from the bulk crystal, with 7 atomic layers, of which 4 are Ti. The lowest 3 are held at the bulk's places. A held layer of O covers its back. For this record DFT relaxed all but the 48 held atoms of the slab's 108 (Ti₄₈N₃₆O₁₂F₁₂), in a periodic cell of 10.35 by 10.35 Å at 120° (0.93 nm²) that is 30 Å high.", "dft": "Plane-wave PAW DFT, with a cutoff of 570 eV (around which the plane waves fade out), a 3×3 mesh of k-points shifted from Γ by 0.5 and 0.5 of a step, Gaussian smearing of 0.2 eV and a dipole correction. Each gas is one molecule in a box, at the same cutoff. Structures were converged on r²SCAN+rVV10's own forces, to 0.03 eV/Å unless a doubt says otherwise, by our optimiser, in which a learned potential only chooses the next point. Each energy is then a single point with a search for lower electronic states, magnetic ones included. The values in optB88-vdW, rev-vdW-DF2 and RPBE are such single points on r²SCAN+rVV10's structures, and not those methods' own minima or saddles. RPBE has no dispersion term, so can put a state that dispersion binds, as it does a large adsorbed molecule, far too high.", "search_for_poses": "Poses of the whole molecule were proposed by the learned potential PET-MAD-S 1.6.0 and another learned potential, from 240 starts and by brief heating. DFT relaxed 6 of the lowest. The bound state is the lowest that stayed whole, of those and of the reactions' own starts, and a lower one may exist.", "search_for_reactions": "The sorts of reaction were chosen by rule, from the molecule's groups and the face's sites. Each was searched with the potential PET-MAD (PET-MAD-S 1.6, learned from r²SCAN without spin), with D3(BJ) added, from many docked starts at a few sites of each kind and from the lowest poses, by climbing from half-made bonds and by driving them. DFT followed the likeliest paths of the likeliest sorts, going by their tops and by how firmly their products are held. A product is its own path's, where one was joined, and a lower one may lie at another site. A saddle has a negative curvature in DFT, and was followed down on both sides. No barrier was searched for between the gas, the bound state and a path's own start. A lower path, or another reaction altogether, may exist.", "warnings": "The optimiser's points go through the program's interface for dynamics, which can warn of a trajectory's energy whenever the search jumps to an unrelated structure. A real change of electronic state at a given structure shows against its single point, and is then listed as a doubt.", "states": "All of these are r²SCAN+rVV10's, unless a key names another method. An atom's number is its place in the cell, and a bonded neighbour is any atom within about 1.3 times the sum of the covalent radii, which at a saddle can be a mere contact. An imaginary wavenumber is from DFT's curvature along a direction that the optimiser's model gave, so its size is a lower limit. Where a molecule has no bound empty level, its LUMO is a state of its box. The dipole is the whole cell's, and is positive where its positive end is on top. Lists of vibrations hold the other atoms still, and so can give a smaller imaginary one. Positions are those of the molecule and the atoms that hold it, with the vacuum along +z."}, "known_errors": ["This method's transition states missed our check against measurements: r²SCAN+rVV10 put 18 of 19, mostly of small molecules on silicon and metals, lower against the gas than experiments do, and was off by 0.38 eV on average (76% of their mean size, or 3.7 decades in a rate at 250 °C), and rev-vdW-DF2 by 0.30 eV (59%). A second check judged r²SCAN+rVV10's mean errors by pass marks that we fixed beforehand. Its measurements are mostly of small molecules, and its desorptions mostly of weakly bound ones, near 200 K. The 55 free-energy barriers to desorption from metals were 22% off, mostly too high, which passes, but is no better than guessing one value for all (rev-vdW-DF2 was 30% off, mostly too low, and misses). Without Au and Ag r²SCAN+rVV10's error is 32%, which would miss. The 31 on bare oxides and graphite were 18% off, which passes (rev-vdW-DF2 was 29% off, and misses). The 20 prefactors of desorption were 1.5 decades off, mostly too high, which only just passes, but is no better than guessing one value for all. The 16 free-energy barriers to a first reaction on metals were 26% off, mostly too low, which misses (rev-vdW-DF2 was 26% off, mostly too low, and misses). The 14 free-energy barriers to a layer's decomposition on metals were 51% off, mostly too high, which misses, and is no better than guessing one value for all (rev-vdW-DF2 was 50% off, and misses). The worst was four times too high, in a perfect layer that left its fragments no free site, and 3 more layers gave no value. The 10 chances that a precursor reacts at a collision were 4.2 decades off, too high in 8, which misses, and is no better than guessing one value for all (rev-vdW-DF2 was 4.0 decades off, too high in 8, and misses). About half of those references are our estimates from the dose that saturates a face, whereas the calculation is for its best site. The 12 chances that H₂ or CH₄ reacts at a collision with a metal were 1.6 decades off, too high in 12, which passes (rev-vdW-DF2 was 1.0 decades off, too high in 10, and passes). The 43 full layers' densities were 27% off, which misses. On metals the outcome was right for 42 of 43 molecules that react on heating, and 18 of 27 that leave whole, which misses. Another 5 of its slowest cases hadn't ended. No rate was checked for a precursor of Mo, Ru or Hf, on a native oxide, or for any precursor on a layer.", "In r²SCAN+rVV10, 39 bound states moved by 0.02 eV on average (1% of the binding), and by 0.2 eV at most. The tops of 34 fastest reactions moved by 0.11 eV (11% of the barrier): four were lower by 0.1 to 0.5 eV, and three were higher, the worst by 0.8 and 1.2 eV. Once a slower reaction's top fell by 0.5 eV, which made it the fastest. Both searches share their potentials and their rules for sites, so they can miss the same path.", "Outside the rates, energies are electronic ones, extrapolated to no smearing, with no zero-point, thermal or entropy terms and no spin–orbit coupling. They hold for this slab and coverage, and the slab's size wasn't varied for this case.", "The face is one ideal slab, without steps, defects or impurities other than any that its description names, and it carries one such molecule in each cell.", "These are calculated steps on ideal slabs, and no forecast of whether or where a film grows, even where the methods agree. A rule that we built on such steps called 22 of 50 published cases of selective deposition rightly (44%), where always saying “no selectivity” gets 25."], "doubts": ["The full, ordered layer is an idealised ending."], "binding": {"value": {"quantity": "adsorption energy, which is negative where it binds. With its sign turned it's the barrier to desorption, if none lies in the way of adsorption", "eV": {"r²SCAN+rVV10": -0.59, "optB88-vdW": -0.71, "rev-vdW-DF2": -0.46, "RPBE": 0.29}, "agreement": "The slab's 3 methods with dispersion agree on the sign, and span 0.25 eV, or 42% of r²SCAN+rVV10's value. RPBE, without dispersion, has the opposite sign to r²SCAN+rVV10."}, "relaxed_poses_above_the_lowest_in_r²SCAN+rVV10_eV": "0.00, 0.00, 0.01, 0.05, 0.05, 0.06. These are the relaxations' own energies, before any search for a lower magnetic state.", "held_by": "no bond or hydrogen bond, going by distances", "shortest_distances_Å": {"its H to the face's F": 2.34}, "states": {"the surface alone": {"bonded_neighbours_Å": {"F95": "Ti74 2.13, Ti73 2.13, Ti83 2.13"}, "bader_charges_e": {"F95": -0.79}, "work_function_eV": 4.31, "dipole_e_Å": 0.85}, "the free molecule": {"bonded_neighbours_Å": {"Ru109": "C128 1.91, C126 1.91, C130 1.91, C115 2.20, C110 2.20, C113 2.21, C111 2.21", "H119": "C112 1.09", "H121": "C114 1.09"}, "bader_charges_e": {"Ru109": 0.87, "H119": 0.01, "H121": 0.01}, "homo_lumo_gap_eV": {"r²SCAN+rVV10": 4.22}}, "the bound molecule": {"bonded_neighbours_Å": {"F95": "Ti74 2.13, Ti83 2.14, Ti73 2.14", "Ru109": "C128 1.91, C126 1.91, C130 1.91, C110 2.20, C115 2.20, C113 2.22, C111 2.22", "H119": "C112 1.09", "H121": "C114 1.09"}, "bader_charges_e": {"F95": -0.8, "Ru109": 0.86, "H119": 0.02, "H121": 0.02, "sum over the atoms from the gas": 0.02}, "work_function_eV": 4.34, "dipole_e_Å": 0.83}}, "vibrations": {"method": "r²SCAN+rVV10, harmonic, with imaginary wavenumbers written as negative", "moving_atoms": "C9H10O3Ru", "zero_point_energy_less_the_reactants_eV": 0.01, "wavenumbers_per_cm": [3193, 3192, 3148, 3140, 3113, 3112, 3088, 3086, 3016, 3015, 2091, 2039, 2008, 1511, 1504, 1492, 1486, 1470, 1466, 1436, 1403, 1397, 1349, 1276, 1204, 1045, 1044, 1022, 1003, 1002, 947, 932, 924, 823, 792, 727, 624, 591, 570, 536, 512, 508, 491, 478, 463, 460, 453, 446, 438, 399, 386, 357, 330, 198, 191, 158, 140, 101, 99, 82, 79, 78, 72, 51, 44, 30, 24, 15, 7]}, "positions_Å": "Ti73 6.04 7.45 14.16; Ti74 6.04 10.47 14.16; Ti83 3.43 8.96 14.16; F95 5.17 8.96 15.40; Ru109 6.23 11.76 19.52; C110 4.55 10.86 20.63; C111 4.90 9.99 19.54; C112 3.89 9.62 18.50; C113 6.25 9.55 19.50; C114 6.80 8.67 18.41; C115 7.11 10.03 20.56; H116 3.56 11.32 20.58; H117 4.88 10.64 21.64; H118 3.10 10.36 18.44; H119 4.33 9.50 17.51; H120 3.42 8.66 18.77; H121 6.30 8.84 17.46; H122 6.66 7.62 18.68; H123 7.87 8.84 18.28; H124 8.16 9.82 20.45; H125 6.76 10.02 21.58; C126 5.08 12.85 18.45; O127 4.34 13.50 17.85; C128 7.76 11.98 18.41; O129 8.73 12.06 17.80; C130 6.67 13.06 20.86; O131 6.93 13.80 21.69"}, "reactions": [{"sort": "loss of its CO to the gas", "equation": "Ru(dmbd)(CO)₃ → Ru(dmbd)(CO)₂* + CO", "outcome": "DFT joined no sound path from the reactants to the product. A further search near the proposed top found a saddle.", "doubts": ["Some of these results are doubtful; see the notes after them."], "values": [{"quantity": "barrier, from the bound molecule to the highest saddle", "eV": {"r²SCAN+rVV10": 1.75, "optB88-vdW": 1.62, "rev-vdW-DF2": 1.75, "RPBE": 1.91}, "agreement": "The slab's 3 methods with dispersion span 0.13 eV, or 7% of r²SCAN+rVV10's value."}, {"quantity": "energy of the highest saddle, from the reactants apart", "eV": {"r²SCAN+rVV10": 1.16, "optB88-vdW": 0.91, "rev-vdW-DF2": 1.29, "RPBE": 2.2}, "agreement": "The slab's 3 methods with dispersion agree on the sign, and span 0.38 eV, or 33% of r²SCAN+rVV10's value. RPBE, without dispersion, has the same sign as r²SCAN+rVV10."}], "states": [{"state": "the saddle", "lengths_Å": {"Ru109–F86": 2.95, "Ru109–C128": 3.2}, "imaginary_wavenumber_per_cm": 56, "bonded_neighbours_Å": {"F86": "Ti74 2.14, Ti77 2.14, Ti81 2.16", "Ru109": "C130 1.87, C126 1.87, C110 2.09, C111 2.21, C115 2.24, C113 2.27", "C128": "O129 1.13"}, "bader_charges_e": {"F86": -0.81, "Ru109": 0.79, "C128": 1.18}, "work_function_eV": 4.09, "dipole_e_Å": 0.96}], "vibrations_at_its_top": {"method": "r²SCAN+rVV10, harmonic, with imaginary wavenumbers written as negative", "moving_atoms": "C9H10O3Ru", "zero_point_energy_less_the_reactants_eV": -0.05, "wavenumbers_per_cm": [3202, 3153, 3138, 3119, 3117, 3091, 3076, 3070, 3024, 3006, 2152, 2026, 1972, 1509, 1503, 1499, 1483, 1476, 1468, 1439, 1401, 1389, 1353, 1274, 1200, 1050, 1036, 1025, 1012, 1000, 992, 918, 888, 842, 761, 732, 624, 587, 580, 537, 521, 515, 491, 473, 456, 432, 416, 387, 334, 307, 218, 207, 195, 179, 155, 136, 107, 100, 96, 83, 78, 71, 59, 46, 37, 24, 17, 15, -66]}, "positions_Å": {"the saddle": "Ti74 0.88 1.48 14.17; Ti77 3.43 0.01 14.17; Ti81 3.42 2.97 14.17; F86 2.58 1.48 15.48; Ru109 3.08 1.27 18.38; C110 3.20 0.98 20.44; C111 2.02 0.25 20.03; C112 0.68 0.48 20.66; C113 2.24 -0.74 19.02; C114 1.08 -1.47 18.39; C115 3.55 -0.91 18.51; H116 3.02 1.84 21.09; H117 4.11 0.45 20.69; H118 0.57 1.53 20.96; H119 -0.15 0.23 20.00; H120 0.59 -0.13 21.56; H121 0.29 -0.80 18.06; H122 0.65 -2.15 19.13; H123 1.42 -2.06 17.55; H124 3.67 -1.56 17.65; H125 4.41 -0.90 19.18; C126 2.61 3.08 18.55; O127 2.36 4.20 18.67; C128 -0.02 1.87 17.88; O129 -0.60 2.71 18.36; C130 4.86 1.63 17.93; O131 6.01 1.78 17.88"}, "notes_on_the_results": {"doubts": ["Its saddle is that of one stage of the reaction, and wasn't joined to the reactants and the product, so a higher one may lie on the way.", "The surface after the step isn't the equation's product, since Ru109–F87 parted again as it relaxed."]}}], "other_sorts_that_were_searched": [{"sort": "scission of one of its C–H bonds", "equation": "Ru(dmbd)(CO)₃ → C₉H₉O₃Ru* + H*, by C–H scission", "outcome": "The potential ranked it behind those above, so DFT didn't follow it."}], "rates": {"about": "Rates are by transition-state theory, from each named method's energies on r²SCAN+rVV10's structures, with a value for each temperature. The spread is the range of the methods' logarithms. rev-vdW-DF2 and optB88-vdW are close kin, so their agreement shows little. Gases are ideal, with their translation, rigid rotation, symmetry number and spin. Calculated vibrations are r²SCAN+rVV10's harmonic ones, of the whole molecule and of the surface's light atoms that it engages. A small imaginary one counts as real, and any under 50 cm⁻¹ is raised to that. Every site is taken to cover 0.2 nm², to match the calculated one, to ignore its neighbours and to trap each molecule that strikes it while it's empty. Desorption follows from that by detailed balance. “At once” marks a constant over kT/h, about 10¹³ s⁻¹, where this theory fails and no spread is given. A reaction's rate is how fast an unreacted site is converted for good, if that were its only reaction. A product can fall back until its by-product leaves, or until a further step uses it up, which is assumed to take a second. Only the time that a site spends unreacted is counted, so a rate can exceed that step's. The rate includes the wait for a molecule, so it can't exceed the collisions, and methods that all reach that limit may still differ on the barrier. Tunnelling, other conformers and a weakly bound molecule's free gliding are left out, so the spread isn't the whole error. These are single steps on an ideal face, and not rates of growth.", "celsius": [150, 250, 350, 450], "gas_pressure_Pa": 10, "log10_collisions_with_a_site_per_second": [4.2, 4.1, 4.1, 4.1], "the_whole_molecule": {"vibrations": "calculated", "entropy_of_adsorption_J_per_mol_K_at_250_C_and_1_bar": -188, "desorption": {"log10_rate_constant_per_second": {"r²SCAN+rVV10": [12.0, "at once", "at once", "at once"], "rev-vdW-DF2": ["at once", "at once", "at once", "at once"], "optB88-vdW": [10.6, 12.0, 12.9, "at once"]}}, "log10_share_of_sites_taken_if_it_did_not_react": {"r²SCAN+rVV10": [-7.8, -9.0, -9.7, -10.3], "rev-vdW-DF2": [-9.4, -10.3, -10.8, -11.2], "optB88-vdW": [-6.4, -7.8, -8.8, -9.4], "spread": [3.0, 2.5, 2.0, 1.8]}}, "reactions": [{"equation": "Ru(dmbd)(CO)₃ → Ru(dmbd)(CO)₂* + CO", "note": "Its final products' energy isn't known, so its rate is an upper limit.", "vibrations": "calculated", "over_its_transition_state_from_the_bound_molecule": {"log10_prefactor_per_second_at_250_C": 13.6, "arrhenius_activation_energy_eV_at_250_C": {"r²SCAN+rVV10": 1.73, "rev-vdW-DF2": 1.73, "optB88-vdW": 1.6}, "log10_rate_constant_per_second": {"r²SCAN+rVV10": [-7.0, -3.0, -0.4, 1.6], "rev-vdW-DF2": [-6.9, -3.0, -0.3, 1.6], "optB88-vdW": [-5.4, -1.8, 0.7, 2.5], "spread": [1.6, 1.2, 1.1, 0.9]}}, "log10_chance_that_a_colliding_molecule_reacts_before_it_leaves": {"r²SCAN+rVV10": [-19.0, -16.1, -14.2, -12.8], "rev-vdW-DF2": [-20.6, -17.4, -15.3, -13.7], "optB88-vdW": [-16.0, -13.8, -12.2, -11.0], "spread": [4.6, 3.6, 3.1, 2.7]}, "log10_rate_per_site_per_second": {"r²SCAN+rVV10": [-14.8, -12.0, -10.1, -8.7], "rev-vdW-DF2": [-16.4, -13.3, -11.2, -9.6], "optB88-vdW": [-11.8, -9.6, -8.1, -6.9], "spread": [4.6, 3.7, 3.1, 2.7]}}]}, "run_times": ["placing of the adsorbate's starts, by geometry alone: 5 s on 4 vCPUs (AMD EPYC).", "relaxations with a learned potential, and not DFT, 2 runs (131 atoms): 1 to 26 s each on one shared H100.", "anneals by molecular dynamics, and relaxations with a learned potential, and not DFT (131 atoms): 28 s on one shared H100.", "search for poses with the learned potential PET-MAD-S 1.6.0 and D3 (131 atoms): 1,421 s on 16 vCPUs (AMD EPYC).", "r²SCAN+rVV10 relaxation, with the learned potential PET-MAD choosing the steps, 11 runs (108 to 131 atoms): 150 to 1,512 s each on 16 vCPUs (AMD EPYC, Intel Xeon).", "r²SCAN+rVV10 single point, with a search for lower electronic states, 7 runs (108 to 131 atoms): 814 to 3,460 s each on 16 vCPUs (AMD EPYC, Intel Xeon).", "r²SCAN+rVV10 relaxation of a molecule in the DFT code, with the learned potential PET-MAD choosing the steps (23 atoms): 41 s on 16 vCPUs (AMD EPYC).", "r²SCAN+rVV10 single point of a molecule in the DFT code, with a search for lower electronic states (23 atoms): 57 s on 16 vCPUs (Intel Xeon).", "search for the step's paths with the learned potential PET-MAD and D3(BJ), 2 runs (131 atoms): 4,420 to 11,727 s each on 16 vCPUs (AMD EPYC).", "r²SCAN+rVV10 search for saddles and their ends in the DFT code, with the learned potential PET-MAD choosing the steps (131 atoms): 27,664 s on 32 vCPUs (AMD EPYC).", "search for the lowest product with the learned potential PET-MAD and D3(BJ) (131 atoms): 514 s on 16 vCPUs (AMD EPYC).", "r²SCAN+rVV10 relaxation of a molecule in the DFT code, with the learned potential PET-MAD choosing the steps (2 atoms): 66 s on 8 vCPUs (Intel Xeon).", "r²SCAN+rVV10 single point of a molecule in the DFT code, with a search for lower electronic states (2 atoms): 71 s on 8 vCPUs (Intel Xeon).", "r²SCAN+rVV10 search near a path's top in the DFT code, with the learned potential PET-MAD choosing the steps (131 atoms): 6,891 s on 16 vCPUs (Intel Xeon).", "rev-vdW-DF2 single point, with a search for lower electronic states, 4 runs (108 to 131 atoms): 376 to 606 s each on 16 vCPUs (AMD EPYC).", "optB88-vdW single point, with a search for lower electronic states, 4 runs (108 to 131 atoms): 308 to 759 s each on 16 vCPUs (AMD EPYC, Intel Xeon).", "RPBE single point, with a search for lower electronic states, 4 runs (108 to 131 atoms): 426 to 1,255 s each on 16 vCPUs (Intel Xeon).", "rev-vdW-DF2 single point of a molecule in the DFT code, with a search for lower electronic states (23 atoms): 33 s on 16 vCPUs (Intel Xeon).", "optB88-vdW single point of a molecule in the DFT code, with a search for lower electronic states (23 atoms): 117 s on 16 vCPUs (Intel Xeon).", "RPBE single point of a molecule in the DFT code, with a search for lower electronic states (23 atoms): 73 s on 16 vCPUs (Intel Xeon).", "rev-vdW-DF2 single point of a molecule in the DFT code, with a search for lower electronic states (2 atoms): 114 s on 8 vCPUs (Intel Xeon).", "optB88-vdW single point of a molecule in the DFT code, with a search for lower electronic states (2 atoms): 113 s on 8 vCPUs (Intel Xeon).", "RPBE single point of a molecule in the DFT code, with a search for lower electronic states (2 atoms): 84 s on 8 vCPUs (Intel Xeon).", "r²SCAN+rVV10 force constants by finite differences in the DFT code, 5 runs (23 to 131 atoms): 841 to 7,547 s each on 16 vCPUs (AMD EPYC, Intel Xeon)."]}